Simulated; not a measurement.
{"formula": "C6H6NBr", "space_group": "P2_1/m", "property": "relaxed structure and formation energy", "method": {"name": "r²SCAN+rVV10", "program": "dft", "known_error": "On molecular and organic crystals with hydrogen in our tests, none with a Hubbard U, it put 14 formation energies 0.1 eV per atom below their measured enthalpies, and made volumes 5% too small, on average. Its competing phases and elements may have used any of our builds. Put on one zero, their energies agreed within 0.13 meV per atom in nine of ten, but about one magnetic run in fifty ended in another state."}, "notes": ["The hull is built from a list of measured and predicted phases of these elements, in the same method. Most of those were relaxed by a learned potential and then loosely by DFT, which in a few left the potential's cell as it was.", "The formation energy leaves out zero-point energy, which matters with so much hydrogen.", "The cohesive energy is relative to free atoms, and not to free molecules.", "An organic compound can lie far above the hull and still keep, since its bonds change only over high barriers.", "A label such as C1 counts that element's sites, in the structure's order.", "The formation energy is relative to graphite, H₂ molecules, N₂ molecules and solid Br₂.", "Our list of phases has no other structure of this formula, so none was compared.", "In a crystal of molecules, the gap in r²SCAN+rVV10 was typically 35 to 45% narrower than by G₀W₀ in our tests."], "values": {"formation_energy_eV_per_atom": -0.023, "energy_above_hull_meV_per_atom": 280, "cohesive_energy_eV_per_atom": 4.78, "band_gap_eV": 3.94, "gap_is_direct": false, "least_direct_gap_eV": 3.97, "density_g_per_cm3": 1.88, "volume_Å3_per_atom": 10.84, "magnetic_order": "none", "dimensions_of_bonding": 0, "is_polar": false, "nearest_neighbours_Å": {"C–H": 1.08, "C–N": 1.31, "C–C": 1.39, "C–Br": 1.93}, "neighbours": {"C1": "1 H at 1.09 Å, 1 N at 1.34 Å and 1 C at 1.39 Å (N–C–C 124°)", "C2": "1 N at 1.31 Å, 1 C at 1.39 Å (N–C–C 125°) and 1 Br at 1.93 Å", "C3": "3 H at 1.09 Å and 1 C at 1.49 Å", "C4 and C6": "1 H at 1.08 to 1.09 Å and 2 C at 1.39 to 1.40 Å (C–C–C 117 to 120°)", "C5": "3 C (1 at 1.39, 1 at 1.40 and 1 at 1.49 Å)", "H1, H2, H3, H4 and H5": "1 C at 1.08 to 1.09 Å", "N": "2 C at 1.31 and 1.34 Å (118° apart)", "Br": "1 C at 1.93 Å"}, "lowest_mixture_of_other_formulas": [{"formula": "NH4Br", "space_group": "P-43m", "share_of_atoms": 0.429, "formation_energy_eV_per_atom": -0.6, "structure_is_from": "the Materials Project"}, {"formula": "C", "share_of_atoms": 0.393}, {"formula": "CH4", "space_group": "I-43m", "share_of_atoms": 0.179, "formation_energy_eV_per_atom": -0.258, "structure_is_from": "the Materials Project"}], "energy_above_that_mixture_meV_per_atom": 280}, "measured": ["Measured at 120 K: a = 6.189 Å, b = 6.614 Å, c = 7.835 Å and β = 93.50° (IUCrData, 2016; COD 1542454). The relaxed volume is 5.1% smaller. In the measured cell, the relaxed fractional coordinates put every atom but H within 0.16 Å of its measured place, and every H within 0.32 Å. A measured place of H is often rough, above all where it was found with X-rays, which hardly see H and put it too near the atom that it is bonded to.", "Measured: volume 11.43 Å³/atom (120 K, diffraction)."], "structure": {"cell": {"a": 6.083, "b": 6.405, "c": 7.804, "beta": 92.92}, "sites": [["C", "2e", 0.0262, 0.25, 0.4655], ["C", "2e", 0.0443, 0.25, 0.7559], ["C", "2e", 0.6688, 0.25, 0.2883], ["C", "2e", 0.6932, 0.25, 0.612], ["C", "2e", 0.7975, 0.25, 0.4566], ["C", "2e", 0.8171, 0.25, 0.7661], ["H", "2e", 0.1168, 0.25, 0.3489], ["H", "2e", 0.5142, 0.25, 0.6126], ["H", "2e", 0.7403, 0.25, 0.888], ["H", "2e", 0.7779, 0.25, 0.1817], ["H", "4f", 0.4366, 0.6118, 0.7237], ["N", "2e", 0.1482, 0.25, 0.6133], ["Br", "2e", 0.2255, 0.25, 0.9655]], "relaxed_in": "r²SCAN+rVV10", "before_relaxation": {"source": "a measured one from the Crystallography Open Database", "space_group": "P2_1/m", "cell": {"a": 6.189, "b": 6.614, "c": 7.835, "beta": 93.5}, "sites": [["C", "2e", 0.0038, 0.25, 0.4726], ["C", "2e", 0.0276, 0.25, 0.7609], ["C", "2e", 0.6485, 0.25, 0.2979], ["C", "2e", 0.6805, 0.25, 0.621], ["C", "2e", 0.7789, 0.25, 0.4652], ["C", "2e", 0.8059, 0.25, 0.7724], ["H", "2e", 0.073, 0.25, 0.3677], ["H", "2e", 0.5271, 0.25, 0.6225], ["H", "2e", 0.7427, 0.25, 0.8799], ["H", "2e", 0.749, 0.25, 0.206], ["H", "4f", 0.444, 0.63, 0.714], ["N", "2e", 0.1295, 0.25, 0.6181], ["Br", "2e", 0.2104, 0.25, 0.9679]]}}, "notes_on_the_results": {"notes": ["DFT reaches this structure both by itself and after a learned potential has taken the relaxation's first steps. No distortion of lower symmetry was looked for, except any that an order of spins or orbitals brings, so the crystal may be unstable against one.", "Its volume ends 5% smaller than in the measured structure from which it began. The calculation leaves out thermal and zero-point expansion.", "The strongest bonds, judged by their lengths, form separate C₆H₆NBr groups, and the shortest contact between those is H–N at 2.23 Å. Between atoms other than H it is C–C at 3.27 Å.", "No moments survive from a start with parallel spins.", "The band gap is indirect, from a point near k = (0.25, 0, −0.13) to a point near k = (0, 0.2, 0.5). The least direct gap lies at Γ. Here k is in the reciprocal axes of the conventional cell."]}, "run_times": {"relaxation_and_ground_state": ["The learned potential PET-MAD, first guess at the structure, which DFT may not use (28 atoms): 24 s on 4 vCPUs (AMD EPYC).", "r²SCAN+rVV10 single point, 2 runs (28 atoms, 36 k-points, spin-polarised): 7 to 8 s each on 16 vCPUs (AMD EPYC).", "r²SCAN+rVV10 relaxation, 5 runs (28 atoms): from 6 s (36 k-points, 2 steps) to 15 s (36 k-points, 12 steps) on 16 vCPUs (AMD EPYC), summing to 51 s.", "r²SCAN+rVV10 single point with band energies, 2 runs (28 atoms, 36 k-points): 8 s (bands at 43 k-points) and 9 s (bands at 100 k-points) on 16 vCPUs (AMD EPYC).", "Together these used 24 vCPU-minutes."]}}